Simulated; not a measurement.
{"material": "amorphous Si₉₄Ca₆ oxynitride with 80% N", "family": "silicate glasses and oxynitrides", "design": {"base": "Si", "second": "Ca", "second_percent": 6, "third": null, "third_percent": 0, "fourth": null, "fourth_percent": 0, "nitrogen": 80}, "nominal_atomic_percent": {"Ca": 2.51, "N": 46.47, "O": 11.62, "Si": 39.4}, "method": "One cell of this glass, which learned potentials quenched from the melt and DFT then relaxed. One cell's values scatter about the glass's. Springs kept the hot anions from pairing. So fast a quench leaves more disorder than a real glass has, and the composition may really crystallise or unmix. VASP then calculated the cells in r²SCAN+rVV10 at one k-point, without spin. A learned potential proposes how the ions follow a strain or a field, and directions in which it slides are pinned. That can leave one cell's modulus a fifth too high. The moduli are Voigt's averages, an upper bound. Neighbours are counted within 1.32 times the cation's usual distance to its three nearest anions, and their means are over the cations. The mean bond length averages each kind of bond's median. The formation energy is from the elements' crystals and molecules, with no correction. The electrons' responses are plain r²SCAN's. The spectrum is of independent electrons on a finer mesh, with the empty bands raised by HSE06's shift. Tauc's line is fitted where α is 30,000 to 200,000 per cm, and no gap is given where it ends well below the cells' lowest transitions. The index is at 633 nm, from ε∞ in a finite field, with that spectrum's dispersion.", "check_against_measurements": {"summary": "Against measurements on dense films and bulk glasses of oxides and oxynitrides, this method's mean error, and its root-mean-square error in a change, were: density 1% low and 5% (45 cases); Young's modulus 18% low and 21% (29 cases); index 1% high and 3% (34 cases); dielectric constant κ 3% low and 37% (76 cases); Tauc gap 13% low and 23% (31 cases, and 1 with no value). Over amorphous materials of all sorts, they were 1% high and 2% for 50 bond lengths, and 1% high and 13% for 53 coordination numbers. No formation energy or thermal conductivity was compared.", "properties": {"density": {"bar": "met", "least_change_taken_as_resolved": "12%"}, "Young's modulus": {"bar": "missed, with an error in a change of 21% (23% among films), against a bar of 11% and 64% for predicting no change", "least_change_taken_as_resolved": "26%"}, "refractive index": {"bar": "missed, with an error in a change of 4.1% among films, against a bar of 3.5% and 19% for predicting no change", "least_change_taken_as_resolved": "7%"}, "dielectric constant κ": {"bar": "missed, with an error in a change of 37% (45% among films), against a bar of 15% and 90% for predicting no change", "least_change_taken_as_resolved": "45%"}, "Tauc gap": {"bar": "missed, with an error in a change of 23%, against a bar of 9% and 39% for predicting no change", "least_change_taken_as_resolved": "26%"}, "mean bond length": {"bar": "missed, with an error in a change of 2.7% among films, against a bar of 2% and 22% for predicting no change", "least_change_taken_as_resolved": "4%"}, "mean coordination number": {"bar": "missed, with an error in a change of 13% (15% among films), against a bar of 10% and 69% for predicting no change", "least_change_taken_as_resolved": "17%"}}}, "atoms_in_the_cell": {"Ca": 2, "N": 46, "O": 11, "Si": 39}, "density_g_per_cm3": 3.075, "youngs_modulus_gpa": 232.25, "mean_coordination": 4.171, "mean_bond_length_angstrom": 1.789, "formation_energy_ev_per_atom": -1.416, "static_dielectric_constant": 8.733, "refractive_index": 1.985, "tauc_gap_ev": 4.712, "bulk_modulus_gpa": 149.701, "shear_modulus_gpa": 93.542, "electronic_dielectric_constant": 3.834, "hse06_gap_between_levels_at_gamma_ev": 4.064, "failures": [], "structure_from_the_learned_potential": {"cubic_cell_side_angstrom": 10.253, "positions_angstrom": {"Ca": [[6.448, 8.828, 0.436], [7.556, 8.748, 3.871]], "N": [[0.923, 3.176, 5.399], [8.466, 3.54, 9.372], [8.854, 6.06, 7.787], [4.319, 4.591, 4.275], [4.407, 5.804, 1.784], [2.752, 1.166, 6.73], [0.754, 2.422, 0.11], [9.184, 5.887, 0.285], [8.551, 8.358, 1.633], [8.976, 6.082, 2.996], [9.411, 3.269, 3.334], [6.004, 3.887, 0.658], [0.698, 7.528, 9.265], [0.397, 8.108, 3.751], [7.299, 0.731, 9.52], [6.022, 5.42, 6.63], [4.482, 5.109, 9.381], [2.229, 0.1, 9.696], [4.972, 2.294, 2.721], [6.736, 4.535, 3.243], [3.185, 7.414, 10.224], [8.658, 4.881, 5.444], [4.558, 0.375, 8.92], [8.566, 8.818, 8.233], [6.647, 6.037, 9.296], [7.561, 2.254, 1.602], [1.752, 4.951, 9.95], [1.119, 9.94, 1.824], [1.795, 9.851, 4.663], [3.393, 6.37, 7.63], [3.458, 2.627, 0.022], [9.839, 1.155, 8.227], [3.124, 2.17, 4.572], [1.289, 6.571, 1.718], [0.748, 7.685, 6.536], [7.734, 7.675, 5.922], [9.649, 0.071, 0.23], [5.588, 7.259, 3.921], [4.456, 10.034, 4.271], [3.143, 8.148, 2.809], [5.952, 2.625, 8.78], [6.666, 0.327, 6.813], [2.125, 3.411, 2.442], [9.481, 9.945, 5.657], [8.583, 2.35, 6.245], [2.697, 8.872, 7.818]], "O": [[3.993, 0.244, 1.478], [5.849, 2.811, 5.839], [0.982, 5.283, 4.02], [6.747, 6.555, 1.428], [0.196, 3.703, 7.706], [3.596, 3.786, 6.706], [3.356, 7.773, 5.41], [9.163, 0.396, 2.909], [5.817, 8.005, 7.824], [7.321, 1.489, 4.156], [6.292, 9.949, 2.337]], "Si": [[0.368, 6.524, 3.183], [5.683, 5.611, 0.479], [5.382, 6.306, 7.989], [7.171, 8.716, 7.106], [9.951, 2.773, 8.966], [2.504, 2.762, 6.039], [6.299, 3.228, 2.208], [5.311, 5.719, 3.346], [9.686, 3.685, 6.211], [8.382, 4.678, 3.741], [4.27, 8.234, 4.128], [8.37, 6.722, 1.547], [7.757, 6.046, 6.366], [7.261, 2.534, 10.1], [3.053, 6.92, 1.643], [9.626, 9.589, 1.745], [4.823, 3.474, 9.673], [3.076, 0.199, 8.032], [1.733, 9.068, 3.134], [7.048, 1.75, 5.743], [9.471, 0.972, 6.601], [0.601, 6.208, 0.194], [8.802, 0.035, 9.078], [3.668, 3.208, 3.389], [5.024, 0.537, 2.781], [0.919, 0.707, 0.421], [3.014, 5.902, 9.209], [8.46, 1.83, 2.972], [6.063, 0.985, 8.34], [0.462, 8.887, 5.301], [2.539, 7.557, 6.762], [0.841, 3.676, 3.69], [8.228, 5.341, 9.211], [4.988, 4.216, 5.87], [2.144, 8.492, 9.38], [9.811, 7.536, 7.871], [3.108, 0.557, 5.054], [2.019, 3.467, 0.653], [3.702, 0.912, 0.066]]}}, "structure_relaxed_by_dft": {"cubic_cell_side_angstrom": 10.253, "positions_angstrom": {"Ca": [[6.446, 8.827, 0.437], [7.561, 8.783, 3.877]], "N": [[0.921, 3.177, 5.406], [8.466, 3.548, 9.372], [8.853, 6.066, 7.782], [4.328, 4.595, 4.277], [4.414, 5.806, 1.781], [2.746, 1.167, 6.732], [0.752, 2.42, 0.107], [9.183, 5.88, 0.29], [8.536, 8.359, 1.633], [8.983, 6.078, 2.994], [9.413, 3.261, 3.334], [6.004, 3.874, 0.659], [0.7, 7.519, 9.263], [0.402, 8.103, 3.756], [7.295, 0.731, 9.518], [6.023, 5.418, 6.633], [4.487, 5.12, 9.373], [2.228, 0.1, 9.696], [4.969, 2.298, 2.726], [6.739, 4.539, 3.24], [3.189, 7.407, 10.225], [8.653, 4.883, 5.442], [4.558, 0.37, 8.918], [8.56, 8.815, 8.236], [6.646, 6.035, 9.302], [7.561, 2.25, 1.604], [1.75, 4.951, 9.95], [1.115, 9.932, 1.82], [1.795, 9.855, 4.664], [3.389, 6.371, 7.627], [3.453, 2.633, 0.015], [9.842, 1.156, 8.226], [3.123, 2.178, 4.576], [1.288, 6.572, 1.717], [0.745, 7.695, 6.539], [7.719, 7.676, 5.919], [9.652, 0.056, 0.221], [5.601, 7.274, 3.913], [4.457, 10.038, 4.264], [3.139, 8.135, 2.818], [5.949, 2.629, 8.775], [6.66, 0.32, 6.81], [2.125, 3.414, 2.439], [9.479, 9.951, 5.658], [8.588, 2.349, 6.24], [2.687, 8.866, 7.821]], "O": [[3.995, 0.254, 1.476], [5.855, 2.809, 5.844], [0.986, 5.28, 4.025], [6.754, 6.539, 1.432], [0.199, 3.711, 7.71], [3.599, 3.785, 6.718], [3.38, 7.786, 5.424], [9.155, 0.38, 2.91], [5.813, 8.005, 7.84], [7.317, 1.479, 4.154], [6.291, 9.95, 2.324]], "Si": [[0.373, 6.519, 3.184], [5.691, 5.604, 0.485], [5.374, 6.299, 7.994], [7.163, 8.717, 7.108], [9.948, 2.775, 8.966], [2.504, 2.765, 6.047], [6.302, 3.225, 2.217], [5.318, 5.727, 3.35], [9.68, 3.694, 6.213], [8.385, 4.676, 3.737], [4.274, 8.239, 4.13], [8.372, 6.72, 1.551], [7.754, 6.048, 6.366], [7.253, 2.549, 10.106], [3.053, 6.913, 1.647], [9.621, 9.584, 1.738], [4.821, 3.477, 9.666], [3.071, 0.192, 8.032], [1.733, 9.068, 3.135], [7.053, 1.744, 5.748], [9.507, 0.988, 6.589], [0.597, 6.202, 0.195], [8.797, 0.037, 9.073], [3.665, 3.218, 3.392], [5.026, 0.545, 2.781], [0.915, 0.703, 0.418], [3.01, 5.899, 9.204], [8.463, 1.822, 2.973], [6.06, 0.988, 8.339], [0.461, 8.894, 5.301], [2.533, 7.556, 6.757], [0.844, 3.665, 3.696], [8.229, 5.344, 9.208], [4.993, 4.215, 5.873], [2.143, 8.485, 9.386], [9.807, 7.542, 7.871], [3.107, 0.564, 5.05], [2.016, 3.467, 0.649], [3.701, 0.916, 0.059]]}}, "run_times": ["melt and quench on the learned potential PET-MAD-S 1.6 (with VASP's single points, to correct its pressure), 6 runs (98 to 103 atoms): 4,999 to 7,793 s each on 4 vCPUs (AMD EPYC).", "r²SCAN+rVV10 relaxation in VASP, 6 runs (98 to 103 atoms): 241 to 772 s each on 16 vCPUs (AMD EPYC).", "r²SCAN response to a field in VASP, 4 runs (98 to 100 atoms): 613 to 968 s each on 16 vCPUs (AMD EPYC, Intel Xeon).", "r²SCAN+rVV10 force constants in VASP, 4 runs (98 to 100 atoms): 445 to 828 s each on 16 vCPUs (AMD EPYC).", "r²SCAN+rVV10 elastic constants in VASP, 6 runs (98 to 103 atoms): 510 to 943 s each on 16 vCPUs (AMD EPYC, Intel Xeon).", "HSE06 levels in VASP, 4 runs (98 to 100 atoms): 63 to 172 s each on 16 vCPUs (AMD EPYC).", "r²SCAN optical spectrum in VASP, 4 runs (98 to 100 atoms): 349 to 808 s each on 16 vCPUs (AMD EPYC)."]}